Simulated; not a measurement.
{"formula": "Sc4Ga3Sn", "space_group": "Imm2", "property": "Bader charges", "method": {"name": "r²SCAN, with Bader's analysis of the density", "program": "our DFT code", "known_error": "In our tests on over 100 crystals, our DFT code's and VASP's mean charges of an element differed by 0.01 e in the median, and by about 0.3 e at most, in perchlorates, where our DFT code's match a calculation with all the electrons."}, "notes": ["Sites are numbered by element in the order of the structure's list, and are given only where an element's atoms differ by 0.05 e or more.", "A Bader charge is not an oxidation state: in a salt it's usually smaller, and in an alloy it also counts how the atoms share the space.", "Our own script averages the atoms' charges, and gives any maximum of the density on a bond between two like atoms of a non-metal or metalloid to those atoms.", "Electrons between the atoms, as in an electride, count as an atom's unless the density has a maximum there.", "The values leave out spin–orbit coupling."], "structure": {"cell": {"a": 4.021, "b": 4.037, "c": 20.592}, "sites": [["Sc", "2a", 0, 0, 0], ["Sc", "2a", 0, 0, 0.3907], ["Sc", "2b", 0, 0.5, 0.1451], ["Sc", "2b", 0, 0.5, 0.759], ["Ga", "2a", 0, 0, 0.5262], ["Ga", "2a", 0, 0, 0.8627], ["Ga", "2b", 0, 0.5, 0.2836], ["Sn", "2b", 0, 0.5, 0.6149]], "relaxed_in": "r²SCAN", "starting_structure": "a calculated one, made by putting other elements into a structure from the Materials Project or the Crystallography Open Database and relaxing it with the learned potential PET-OMat"}, "values": {"mean_charges_e": {"Sc": 1.48, "Ga": -1.46, "Sn": -1.56}, "charges_of_unlike_sites_e": {"Ga1": -1.36, "Ga2": -1.51, "Ga3": -1.5}, "mean_basin_volumes_Å3": {"Sc": 12.9, "Ga": 27.6, "Sn": 32.8}}, "ground_state": {"method": "r²SCAN", "program": "our DFT code", "energy_above_hull_meV_per_atom": 28, "magnetic_order": "none"}, "run_times": {"this_property": ["Our DFT code, r²SCAN single point with Bader charges (8 atoms, 560 k-points): 49 s on 4 vCPUs (AMD EPYC)."]}}